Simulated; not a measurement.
{"formula": "La3Pd2B2N3", "space_group": "I4/mmm", "property": "Bader charges", "method": {"name": "r²SCAN, with Bader's analysis of the density", "program": "our DFT code", "known_error": "In our tests on over 100 crystals, our DFT code's and VASP's mean charges of an element differed by 0.01 e in the median, and by about 0.3 e at most, in perchlorates, where our DFT code's match a calculation with all the electrons."}, "notes": ["Sites are numbered by element in the order of the structure's list, and are given only where an element's atoms differ by 0.05 e or more.", "A Bader charge is not an oxidation state: in a salt it's usually smaller, and in an alloy it also counts how the atoms share the space.", "Our own script averages the atoms' charges, and gives any maximum of the density on a bond between two like atoms of a non-metal or metalloid to those atoms.", "Electrons between the atoms, as in an electride, count as an atom's unless the density has a maximum there."], "values": {"mean_charges_e": {"La": 1.73, "Pd": -0.4, "B": 0.82, "N": -2.01}, "charges_of_unlike_sites_e": {"N1": -1.83, "N2": -2.1}, "mean_basin_volumes_Å3": {"La": 20.0, "Pd": 16.7, "B": 6.1, "N": 15.8}}, "structure": {"cell": {"a": 3.82, "c": 20.964}, "sites": [["La", "2a", 0, 0, 0], ["La", "4e", 0, 0, 0.3775], ["Pd", "4d", 0, 0.5, 0.25], ["B", "4e", 0, 0, 0.1883], ["N", "2b", 0, 0, 0.5], ["N", "4e", 0, 0, 0.1211]], "relaxed_in": "r²SCAN", "starting_structure": "a calculated one from the Alexandria database"}, "ground_state": {"method": "r²SCAN", "program": "our DFT code", "energy_above_hull_meV_per_atom": 71, "magnetic_order": "none"}, "run_times": {"this_property": ["Our DFT code, r²SCAN single point with Bader charges (10 atoms, 675 k-points): 27 s on 4 vCPUs (AMD EPYC)."]}}